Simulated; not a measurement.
{"formula": "KCuTiBr6", "space_group": "C2", "property": "relaxed structure and formation energy", "method": {"name": "r²SCAN+rVV10", "program": "dft"}, "notes": ["A learned potential took the relaxation's first steps, and DFT finished it. No distortion of lower symmetry was looked for, except any that an order of spins or orbitals brings, so the crystal may be unstable against one.", "The hull is built from a list of measured and predicted phases of these elements, in the same method. Most of those were relaxed by a learned potential and then loosely by DFT, which in a few left the potential's cell as it was.", "In our tests the cohesive energies of 22 transition metals missed by 0.4 eV per atom on average, and a compound carries its elements' errors in proportion.", "A label such as Br1 counts that element's sites, in the structure's order.", "Our list of phases has no other structure of this formula, so none was compared.", "r²SCAN binds monovalent Cu in halides too weakly against divalent Cu and the metal, by 0.3 to 0.5 eV for each Cu atom in our tests against measurement. So it makes the real CuCl, CuBr and CuI unstable, and halides with less Cu too stable.", "r²SCAN+rVV10 puts Cu's and Ag's filled d levels too high, so such a compound's gap is typically 1 to 2 eV too narrow, and can close."], "structure": {"cell": {"a": 6.344, "b": 12.512, "c": 6.942, "beta": 97.52}, "sites": [["K", "2a", 0, 0, 0], ["Cu", "2b", 0, 0.4261, 0.5], ["Ti", "2b", 0, 0.6926, 0.5], ["Br", "4c", 0.1765, 0.5531, 0.3106], ["Br", "4c", 0.2013, 0.8358, 0.3227], ["Br", "4c", 0.2097, 0.209, 0.2308]], "relaxed_in": "r²SCAN+rVV10", "before_relaxation": {"source": "a calculated one from the Alexandria database", "space_group": "C2", "cell": {"a": 6.608, "b": 12.696, "c": 7.19, "beta": 97.12}, "sites": [["K", "2a", 0, 0, 0], ["Cu", "2b", 0, 0.4029, 0.5], ["Ti", "2b", 0, 0.6855, 0.5], ["Br", "4c", 0.1638, 0.5444, 0.3197], ["Br", "4c", 0.2, 0.8285, 0.3245], ["Br", "4c", 0.2216, 0.2061, 0.2401]]}}, "values": {"formation_energy_eV_per_atom": -1.23, "energy_above_hull_meV_per_atom": 55, "cohesive_energy_eV_per_atom": 3.33, "band_gap_eV": 0.84, "gap_is_direct": false, "least_direct_gap_eV": 0.89, "density_g_per_cm3": 3.83, "volume_Å3_per_atom": 30.35, "magnetic_order": "none", "dimensions_of_bonding": 3, "is_polar": true, "nearest_neighbours_Å": {"Cu–Br": 2.4, "Ti–Br": 2.45, "K–Br": 3.18}, "neighbours": {"K": "6 Br (2 at 3.18, 2 at 3.23 and 2 at 3.26 Å) [KBr₆ octahedron, angles 73 to 112°]", "Cu": "4 Br (2 at 2.40 and 2 at 2.43 Å) [CuBr₄ tetrahedron, angles 98 to 124°]", "Ti": "6 Br (2 at 2.45, 2 at 2.53 and 2 at 2.60 Å) [TiBr₆ octahedron, angles 86 to 97°]", "Br1": "1 Cu at 2.43 Å, 1 Ti at 2.53 Å (Cu–Br–Ti 84°) and 1 K at 3.23 Å", "Br2": "1 Cu at 2.40 Å, 1 Ti at 2.60 Å (Cu–Br–Ti 119°) and 1 K at 3.18 Å", "Br3": "1 Ti at 2.45 Å and 1 K at 3.26 Å"}, "shortest_distances_of_other_pairs_Å": {"Cu–Ti": 3.33}, "lowest_mixture_of_other_formulas": [{"formula": "K2TiBr6", "space_group": "P2_1/c", "share_of_atoms": 0.5, "formation_energy_eV_per_atom": -1.669, "structure_is_from": "Alexandria"}, {"formula": "TiBr4", "space_group": "C2/c", "share_of_atoms": 0.278, "formation_energy_eV_per_atom": -1.336, "structure_is_by_analogy": true}, {"formula": "Cu3Br4", "space_group": "P-43m", "share_of_atoms": 0.194, "formation_energy_eV_per_atom": -0.405, "structure_is_from": "OQMD"}, {"formula": "Cu", "share_of_atoms": 0.028}], "energy_above_that_mixture_meV_per_atom": 55}, "notes_on_the_results": {"notes": ["Through its 4 Br, Cu shares an edge with 1 Ti, and corners with 2 Ti. Through its 6 Br, Ti shares an edge with 1 Cu, and corners with 2 Cu. That count leaves out K.", "The formation energy is relative to bcc K, fcc Cu, ω-Ti (lower in r²SCAN+rVV10 than its usual form) and solid Br₂.", "The TiBr₄ in the mixture lies 3 meV per atom below a measured form, which is in space group Pa-3 (COD 1535632).", "No moments survive from a start with parallel spins.", "The band gap is indirect, from the zone-boundary point k = (0, 0, 0.5) to the zone-boundary point k = (0.5, 0.5, 0). The least direct gap lies at the zone-boundary point k = (0, 0, 0.5). Here k is in the reciprocal axes of the conventional cell."], "on_the_method": {"known_error": "On compounds with a large volume per atom in our tests, it missed measured formation enthalpies by 0.06 eV per atom and volumes by 1.7% on average. Its competing phases and elements may have used any of our builds. Put on one zero, their energies agreed within 0.13 meV per atom in nine of ten, but about one magnetic run in fifty ended in another state."}}, "run_times": {"relaxation_and_ground_state": ["The learned potential PET-MAD, first guess at the structure, which DFT may not use (9 atoms): 12 s on 4 vCPUs (AMD EPYC).", "r²SCAN+rVV10 single point, 2 runs (9 atoms): 19 s (144 k-points) and 22 s (36 k-points, spin-polarised) on 4 vCPUs (Intel Xeon).", "r²SCAN+rVV10 single point (9 atoms, 192 k-points): 10 s on 16 vCPUs (Intel Xeon).", "r²SCAN+rVV10 relaxation (9 atoms, 80 k-points, 8 steps): 8 s on 16 vCPUs (AMD EPYC).", "r²SCAN+rVV10 single point with band energies, 2 runs (9 atoms, 90 k-points): 13 s (bands at 57 k-points) and 20 s (bands at 148 k-points) on 16 vCPUs (Intel Xeon).", "Together these used 17 vCPU-minutes."]}}